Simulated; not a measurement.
{"material": "Tc in Ag", "family": "solutes and stacking faults in silver and gold", "design": {"metal": "Ag", "solute": "Tc"}, "subject": "A solute's effect on the intrinsic stacking fault of an fcc metal", "method": "The DFT code: r²SCAN with PAW at 420 eV and Gaussian smearing of 0.2 eV, extrapolated to none. Periodic stacks of six close-packed layers of four atoms, with and without an intrinsic fault, have their atoms relaxed in a fixed cell, on a mesh of 15×15×5 k-points, or 17×17×6 in Cu. A solute's volume comes from the stress in a cube of 108 atoms, which the learned potential PET-OMat relaxes first. It has 6×6×6 k-points, or 3×3×3 where a solute off centre leaves too little symmetry, which moved three solutes' volumes by 0.3 to 0.8 Å³. Solutes from Ti to Co, Nb to Ru and Ta to Os are given a starting spin. If PET-OMat finds that a rattle lowers any stack with the solute, all four start from its rattled minima. Those stacks, and the ones with spin in Ag or Au, have 11×11×4 k-points, or 13×13×5 in Cu.", "check_against_measurements": {"summary": "Six pure metals' faults were compared with the medians of electron microscopy's values (among them Cockayne 1971, Stobbs 1971, Jenkins 1972, Carter 1977, Mills 1989 and Balk 2001), and the ratio between two of them was about 30% off. Five solutes' slopes were 1.6 mJ/m² off for each at.%, against 2.7 for predicting no change: Sn in Ag (Ruff 1967), and in Cu, where ours were all steeper, Al (Carter 1977 and others), Mn (Phil. Mag. A 56, 161, 1987), Zn (Howie 1961) and Ge (J. Phys. Soc. Japan 18 Suppl. II, 118, 1963), the last two being single alloys of 8 to 10 at.% that we set against other studies' pure Cu. A sixth, Mg in Al (Kritzinger 1967), whose measured change is within its own error, was missed by 36. Those slopes took the pure metal as the zero. After tests in thicker stacks the third layer replaced it, and the same five are then 0.95 mJ/m² off, which is no fresh test. Differences between solutes were tested only within Cu, while nothing checks a solute in Au or the added volume.", "properties": {"slope of the stacking-fault energy": {"bar": "missed, with an error of 1.6 mJ/m² on five solutes in Cu and Ag, which is just at the bar and beats the 2.7 of predicting no change, though counting an imprecise measurement in Al would make both about 15, and the slope's zero has since been changed", "least_change_taken_as_resolved": "2.4 mJ/m² per at.%"}}}, "limits": "All is at 0 K. The solute takes the place of a metal atom and lies at random, so it doesn't gather at the fault, and whether it would dissolve or precipitate isn't tested. Each solute has six images of itself two bond lengths away in its layer, with their spins parallel. The third layer is the slope's zero, which leaves out whatever the solute does from afar, as by swelling the lattice. For six solutes in Cu, five of them picked since their third layer lay far from the pure metal's value, stacks of twelve layers gave slopes within 1.0 mJ/m² of these with their own farthest layer as the zero, and within 2.6 with the pure metal as the zero. All four slopes that were checked in Cu were 0.4 to 1.2 mJ/m² too negative, so the sign of a slope smaller than that is unsure. A solute with spin starts from one state in each cell, and no lower one is sought. In the DFT code, another start lowered the unrelaxed stack with the solute beside the fault by 0.04 to 0.06 eV for Ti in Ag, by 0.02 for V in Au, and by under 0.01 for six other pairs. There 0.01 eV is 0.4 mJ/m² in the slope, so the sign of Ti's in Ag is unsure.", "values": [{"property": "volume that one dissolved atom adds", "value": -0.442, "unit": "Å³"}, {"property": "stacking-fault energy of the pure metal", "value": 18.212, "unit": "mJ/m²"}, {"property": "slope of the stacking-fault energy", "value": 1.874, "unit": "mJ/m² per at.%"}], "report": "Ag is fcc here, with a = 4.105 Å and a bulk modulus of 102 GPa.\nIn the grain, Tc (in place of one Ag, 12 neighbours at 2.90 Å and the next at 4.11, +2.7 µB) changes the volume by -0.44 Å³, or -3% of one Ag atom's. The learned potential PET-OMat relaxed that cell, and r²SCAN relaxed it further.\nAt 0 K, the intrinsic stacking fault of pure Ag costs 18.2 mJ/m². With Tc as a quarter of the first, second or third layer from the fault, it costs 30.6, 11.7 or 9.4. In so thin a stack the solute's images can shift all three alike, so the third is taken as the zero. A random solution has the first two's differences from it on both sides of the fault, so each at.% changes the fault's energy by +1.87 mJ/m².\nTc started with a spin, and keeps 2.6 µB with no fault, and 2.8, 2.7 and 2.7 µB with one.", "cells": [{"cell": "clean grain", "dft_version": "0.2.0", "k_mesh": [6, 6, 6], "energy_eV": -821225.5032094361, "stress_GPa": [[0.0319, -0.0, 0.0], [-0.0, 0.0319, -0.0], [0.0, -0.0, 0.0319]], "total_site_moment_bohr_magnetons": 0.0, "start_made_by": "the ideal lattice", "start_angstrom": {"symbols": ["Ag", "Ag", "Ag", "Ag", "Ag", "Ag", "Ag", "Ag", "Ag", "Ag", "Ag", "Ag", "Ag", "Ag", "Ag", "Ag", "Ag", "Ag", "Ag", "Ag", "Ag", "Ag", "Ag", "Ag", "Ag", "Ag", "Ag", "Ag", "Ag", "Ag", "Ag", "Ag", "Ag", "Ag", "Ag", "Ag", "Ag", "Ag", "Ag", "Ag", "Ag", "Ag", "Ag", "Ag", "Ag", "Ag", "Ag", "Ag", "Ag", "Ag", "Ag", "Ag", "Ag", "Ag", "Ag", "Ag", "Ag", "Ag", "Ag", "Ag", "Ag", "Ag", "Ag", "Ag", "Ag", "Ag", "Ag", "Ag", "Ag", "Ag", "Ag", "Ag", "Ag", "Ag", "Ag", "Ag", "Ag", "Ag", "Ag", "Ag", "Ag", "Ag", "Ag", "Ag", "Ag", "Ag", "Ag", "Ag", "Ag", "Ag", "Ag", "Ag", "Ag", "Ag", "Ag", "Ag", "Ag", "Ag", "Ag", "Ag", "Ag", "Ag", "Ag", "Ag", "Ag", "Ag", "Ag", "Ag"], "cell": [[12.3144, 0.0, 0.0], [0.0, 12.3144, 0.0], [0.0, 0.0, 12.3144]], "positions": [[0.0, 0.0, 0.0], [0.0, 2.0524, 2.0524], [2.0524, 0.0, 2.0524], [2.0524, 2.0524, 0.0], [0.0, 0.0, 4.1048], [0.0, 2.0524, 6.1572], [2.0524, 0.0, 6.1572], [2.0524, 2.0524, 4.1048], [0.0, 0.0, 8.2096], [0.0, 2.0524, 10.262], [2.0524, 0.0, 10.262], [2.0524, 2.0524, 8.2096], [0.0, 4.1048, 0.0], [0.0, 6.1572, 2.0524], [2.0524, 4.1048, 2.0524], [2.0524, 6.1572, 0.0], [0.0, 4.1048, 4.1048], [0.0, 6.1572, 6.1572], [2.0524, 4.1048, 6.1572], [2.0524, 6.1572, 4.1048], [0.0, 4.1048, 8.2096], [0.0, 6.1572, 10.262], [2.0524, 4.1048, 10.262], [2.0524, 6.1572, 8.2096], [0.0, 8.2096, 0.0], [0.0, 10.262, 2.0524], [2.0524, 8.2096, 2.0524], [2.0524, 10.262, 0.0], [0.0, 8.2096, 4.1048], [0.0, 10.262, 6.1572], [2.0524, 8.2096, 6.1572], [2.0524, 10.262, 4.1048], [0.0, 8.2096, 8.2096], [0.0, 10.262, 10.262], [2.0524, 8.2096, 10.262], [2.0524, 10.262, 8.2096], [4.1048, 0.0, 0.0], [4.1048, 2.0524, 2.0524], [6.1572, 0.0, 2.0524], [6.1572, 2.0524, 0.0], [4.1048, 0.0, 4.1048], [4.1048, 2.0524, 6.1572], [6.1572, 0.0, 6.1572], [6.1572, 2.0524, 4.1048], [4.1048, 0.0, 8.2096], [4.1048, 2.0524, 10.262], [6.1572, 0.0, 10.262], [6.1572, 2.0524, 8.2096], [4.1048, 4.1048, 0.0], [4.1048, 6.1572, 2.0524], [6.1572, 4.1048, 2.0524], [6.1572, 6.1572, 0.0], [4.1048, 4.1048, 4.1048], [4.1048, 6.1572, 6.1572], [6.1572, 4.1048, 6.1572], [6.1572, 6.1572, 4.1048], [4.1048, 4.1048, 8.2096], [4.1048, 6.1572, 10.262], [6.1572, 4.1048, 10.262], [6.1572, 6.1572, 8.2096], [4.1048, 8.2096, 0.0], [4.1048, 10.262, 2.0524], [6.1572, 8.2096, 2.0524], [6.1572, 10.262, 0.0], [4.1048, 8.2096, 4.1048], [4.1048, 10.262, 6.1572], [6.1572, 8.2096, 6.1572], [6.1572, 10.262, 4.1048], [4.1048, 8.2096, 8.2096], [4.1048, 10.262, 10.262], [6.1572, 8.2096, 10.262], [6.1572, 10.262, 8.2096], [8.2096, 0.0, 0.0], [8.2096, 2.0524, 2.0524], [10.262, 0.0, 2.0524], [10.262, 2.0524, 0.0], [8.2096, 0.0, 4.1048], [8.2096, 2.0524, 6.1572], [10.262, 0.0, 6.1572], [10.262, 2.0524, 4.1048], [8.2096, 0.0, 8.2096], [8.2096, 2.0524, 10.262], [10.262, 0.0, 10.262], [10.262, 2.0524, 8.2096], [8.2096, 4.1048, 0.0], [8.2096, 6.1572, 2.0524], [10.262, 4.1048, 2.0524], [10.262, 6.1572, 0.0], [8.2096, 4.1048, 4.1048], [8.2096, 6.1572, 6.1572], [10.262, 4.1048, 6.1572], [10.262, 6.1572, 4.1048], [8.2096, 4.1048, 8.2096], [8.2096, 6.1572, 10.262], [10.262, 4.1048, 10.262], [10.262, 6.1572, 8.2096], [8.2096, 8.2096, 0.0], [8.2096, 10.262, 2.0524], [10.262, 8.2096, 2.0524], [10.262, 10.262, 0.0], [8.2096, 8.2096, 4.1048], [8.2096, 10.262, 6.1572], [10.262, 8.2096, 6.1572], [10.262, 10.262, 4.1048], [8.2096, 8.2096, 8.2096], [8.2096, 10.262, 10.262], [10.262, 8.2096, 10.262], [10.262, 10.262, 8.2096]]}, "relaxed_by_dft_angstrom": {"symbols": ["Ag", "Ag", "Ag", "Ag", "Ag", "Ag", "Ag", "Ag", "Ag", "Ag", "Ag", "Ag", "Ag", "Ag", "Ag", "Ag", "Ag", "Ag", "Ag", "Ag", "Ag", "Ag", "Ag", "Ag", "Ag", "Ag", "Ag", "Ag", "Ag", "Ag", "Ag", "Ag", "Ag", "Ag", "Ag", "Ag", "Ag", "Ag", "Ag", "Ag", "Ag", "Ag", "Ag", "Ag", "Ag", "Ag", "Ag", "Ag", "Ag", "Ag", "Ag", "Ag", "Ag", "Ag", "Ag", "Ag", "Ag", "Ag", "Ag", "Ag", "Ag", "Ag", "Ag", "Ag", "Ag", "Ag", "Ag", "Ag", "Ag", "Ag", "Ag", "Ag", "Ag", "Ag", "Ag", "Ag", "Ag", "Ag", "Ag", "Ag", "Ag", "Ag", "Ag", "Ag", "Ag", "Ag", "Ag", "Ag", "Ag", "Ag", "Ag", "Ag", "Ag", "Ag", "Ag", "Ag", "Ag", "Ag", "Ag", "Ag", "Ag", "Ag", "Ag", "Ag", "Ag", "Ag", "Ag", "Ag"], "cell": [[12.3144, 0.0, 0.0], [0.0, 12.3144, 0.0], [0.0, 0.0, 12.3144]], "positions": [[0.0, 0.0, 0.0], [0.0, 2.0524, 2.0524], [2.0524, 0.0, 2.0524], [2.0524, 2.0524, 0.0], [0.0, 0.0, 4.1048], [0.0, 2.0524, 6.1572], [2.0524, 0.0, 6.1572], [2.0524, 2.0524, 4.1048], [0.0, 0.0, 8.2096], [0.0, 2.0524, 10.262], [2.0524, 0.0, 10.262], [2.0524, 2.0524, 8.2096], [0.0, 4.1048, 0.0], [0.0, 6.1572, 2.0524], [2.0524, 4.1048, 2.0524], [2.0524, 6.1572, 0.0], [0.0, 4.1048, 4.1048], [0.0, 6.1572, 6.1572], [2.0524, 4.1048, 6.1572], [2.0524, 6.1572, 4.1048], [0.0, 4.1048, 8.2096], [0.0, 6.1572, 10.262], [2.0524, 4.1048, 10.262], [2.0524, 6.1572, 8.2096], [0.0, 8.2096, 0.0], [0.0, 10.262, 2.0524], [2.0524, 8.2096, 2.0524], [2.0524, 10.262, 0.0], [0.0, 8.2096, 4.1048], [0.0, 10.262, 6.1572], [2.0524, 8.2096, 6.1572], [2.0524, 10.262, 4.1048], [0.0, 8.2096, 8.2096], [0.0, 10.262, 10.262], [2.0524, 8.2096, 10.262], [2.0524, 10.262, 8.2096], [4.1048, 0.0, 0.0], [4.1048, 2.0524, 2.0524], [6.1572, 0.0, 2.0524], [6.1572, 2.0524, 0.0], [4.1048, 0.0, 4.1048], [4.1048, 2.0524, 6.1572], [6.1572, 0.0, 6.1572], [6.1572, 2.0524, 4.1048], [4.1048, 0.0, 8.2096], [4.1048, 2.0524, 10.262], [6.1572, 0.0, 10.262], [6.1572, 2.0524, 8.2096], [4.1048, 4.1048, 0.0], [4.1048, 6.1572, 2.0524], [6.1572, 4.1048, 2.0524], [6.1572, 6.1572, 0.0], [4.1048, 4.1048, 4.1048], [4.1048, 6.1572, 6.1572], [6.1572, 4.1048, 6.1572], [6.1572, 6.1572, 4.1048], [4.1048, 4.1048, 8.2096], [4.1048, 6.1572, 10.262], [6.1572, 4.1048, 10.262], [6.1572, 6.1572, 8.2096], [4.1048, 8.2096, 0.0], [4.1048, 10.262, 2.0524], [6.1572, 8.2096, 2.0524], [6.1572, 10.262, 0.0], [4.1048, 8.2096, 4.1048], [4.1048, 10.262, 6.1572], [6.1572, 8.2096, 6.1572], [6.1572, 10.262, 4.1048], [4.1048, 8.2096, 8.2096], [4.1048, 10.262, 10.262], [6.1572, 8.2096, 10.262], [6.1572, 10.262, 8.2096], [8.2096, 0.0, 0.0], [8.2096, 2.0524, 2.0524], [10.262, 0.0, 2.0524], [10.262, 2.0524, 0.0], [8.2096, 0.0, 4.1048], [8.2096, 2.0524, 6.1572], [10.262, 0.0, 6.1572], [10.262, 2.0524, 4.1048], [8.2096, 0.0, 8.2096], [8.2096, 2.0524, 10.262], [10.262, 0.0, 10.262], [10.262, 2.0524, 8.2096], [8.2096, 4.1048, 0.0], [8.2096, 6.1572, 2.0524], [10.262, 4.1048, 2.0524], [10.262, 6.1572, 0.0], [8.2096, 4.1048, 4.1048], [8.2096, 6.1572, 6.1572], [10.262, 4.1048, 6.1572], [10.262, 6.1572, 4.1048], [8.2096, 4.1048, 8.2096], [8.2096, 6.1572, 10.262], [10.262, 4.1048, 10.262], [10.262, 6.1572, 8.2096], [8.2096, 8.2096, 0.0], [8.2096, 10.262, 2.0524], [10.262, 8.2096, 2.0524], [10.262, 10.262, 0.0], [8.2096, 8.2096, 4.1048], [8.2096, 10.262, 6.1572], [10.262, 8.2096, 6.1572], [10.262, 10.262, 4.1048], [8.2096, 8.2096, 8.2096], [8.2096, 10.262, 10.262], [10.262, 8.2096, 10.262], [10.262, 10.262, 8.2096]]}}, {"cell": "grain with one Tc", "site": "in place of one Ag, 12 neighbours at 2.90 Å and the next at 4.11, +2.7 µB", "energy_from_the_grain_eV": 0.0, "dft_version": "0.2.0", "k_mesh": [6, 6, 6], "energy_eV": -819028.8786997467, "stress_GPa": [[0.0561, 0.0, -0.0], [0.0, 0.0561, -0.0], [-0.0, -0.0, 0.0561]], "total_site_moment_bohr_magnetons": 2.77, "start_made_by": "relaxation in the learned potential PET-OMat", "start_angstrom": {"symbols": ["Tc", "Ag", "Ag", "Ag", "Ag", "Ag", "Ag", "Ag", "Ag", "Ag", "Ag", "Ag", "Ag", "Ag", "Ag", "Ag", "Ag", "Ag", "Ag", "Ag", "Ag", "Ag", "Ag", "Ag", "Ag", "Ag", "Ag", "Ag", "Ag", "Ag", "Ag", "Ag", "Ag", "Ag", "Ag", "Ag", "Ag", "Ag", "Ag", "Ag", "Ag", "Ag", "Ag", "Ag", "Ag", "Ag", "Ag", "Ag", "Ag", "Ag", "Ag", "Ag", "Ag", "Ag", "Ag", "Ag", "Ag", "Ag", "Ag", "Ag", "Ag", "Ag", "Ag", "Ag", "Ag", "Ag", "Ag", "Ag", "Ag", "Ag", "Ag", "Ag", "Ag", "Ag", "Ag", "Ag", "Ag", "Ag", "Ag", "Ag", "Ag", "Ag", "Ag", "Ag", "Ag", "Ag", "Ag", "Ag", "Ag", "Ag", "Ag", "Ag", "Ag", "Ag", "Ag", "Ag", "Ag", "Ag", "Ag", "Ag", "Ag", "Ag", "Ag", "Ag", "Ag", "Ag", "Ag", "Ag"], "cell": [[12.3144, 0.0, 0.0], [0.0, 12.3144, 0.0], [0.0, 0.0, 12.3144]], "positions": [[0.001142, 0.002503, 0.005775], [0.001142, 2.037984, 2.041256], [2.036622, 0.002503, 2.041256], [2.036622, 2.037984, 0.005775], [0.001142, 0.002503, 4.11377], [0.001142, 2.054202, 6.162975], [2.05284, 0.002503, 6.162975], [2.051025, 2.052386, 4.108137], [0.001142, 0.002503, 8.212181], [0.001142, 2.037984, 10.284695], [2.036622, 0.002503, 10.284695], [2.051025, 2.052386, 8.217813], [0.001142, 4.110498, 0.005775], [0.001142, 6.159703, 2.057474], [2.051025, 4.104865, 2.055658], [2.05284, 6.159703, 0.005775], [0.001142, 4.102102, 4.105374], [0.001142, 6.159703, 6.162975], [2.05169, 4.105894, 6.162975], [2.05169, 6.159703, 4.109166], [0.001142, 4.102102, 8.220576], [0.001142, 6.159703, 10.268477], [2.051025, 4.104865, 10.270292], [2.05169, 6.159703, 8.216784], [0.001142, 8.208909, 0.005775], [0.001142, 10.281423, 2.041256], [2.051025, 8.214541, 2.055658], [2.036622, 10.281423, 0.005775], [0.001142, 8.217304, 4.105374], [0.001142, 10.265205, 6.162975], [2.05169, 8.213512, 6.162975], [2.051025, 10.26702, 4.108137], [0.001142, 8.217304, 8.220576], [0.001142, 10.281423, 10.284695], [2.051025, 8.214541, 10.270292], [2.051025, 10.26702, 8.217813], [4.109136, 0.002503, 0.005775], [4.103503, 2.052386, 2.055658], [6.158342, 0.002503, 2.057474], [6.158342, 2.054202, 0.005775], [4.10074, 0.002503, 4.105374], [4.104533, 2.053051, 6.162975], [6.158342, 0.002503, 6.162975], [6.158342, 2.053051, 4.109166], [4.10074, 0.002503, 8.220576], [4.103503, 2.052386, 10.270292], [6.158342, 0.002503, 10.268477], [6.158342, 2.053051, 8.216784], [4.10074, 4.102102, 0.005775], [4.104533, 6.159703, 2.056323], [6.158342, 4.105894, 2.056323], [6.158342, 6.159703, 0.005775], [4.104418, 4.10578, 4.109052], [4.104517, 6.159703, 6.162975], [6.158342, 4.105879, 6.162975], [6.158342, 6.159703, 4.109151], [4.104418, 4.10578, 8.216899], [4.104533, 6.159703, 10.269627], [6.158342, 4.105894, 10.269627], [6.158342, 6.159703, 8.216799], [4.10074, 8.217304, 0.005775], [4.103503, 10.26702, 2.055658], [6.158342, 8.213512, 2.056323], [6.158342, 10.265205, 0.005775], [4.104418, 8.213627, 4.109052], [4.104533, 10.266355, 6.162975], [6.158342, 8.213527, 6.162975], [6.158342, 10.266355, 4.109166], [4.104418, 8.213627, 8.216899], [4.103503, 10.26702, 10.270292], [6.158342, 8.213512, 10.269627], [6.158342, 10.266355, 8.216784], [8.207547, 0.002503, 0.005775], [8.21318, 2.052386, 2.055658], [10.280061, 0.002503, 2.041256], [10.280061, 2.037984, 0.005775], [8.215943, 0.002503, 4.105374], [8.21215, 2.053051, 6.162975], [10.263843, 0.002503, 6.162975], [10.265658, 2.052386, 4.108137], [8.215943, 0.002503, 8.220576], [8.21318, 2.052386, 10.270292], [10.280061, 0.002503, 10.284695], [10.265658, 2.052386, 8.217813], [8.215943, 4.102102, 0.005775], [8.21215, 6.159703, 2.056323], [10.265658, 4.104865, 2.055658], [10.263843, 6.159703, 0.005775], [8.212265, 4.10578, 4.109052], [8.212166, 6.159703, 6.162975], [10.264993, 4.105894, 6.162975], [10.264993, 6.159703, 4.109166], [8.212265, 4.10578, 8.216899], [8.21215, 6.159703, 10.269627], [10.265658, 4.104865, 10.270292], [10.264993, 6.159703, 8.216784], [8.215943, 8.217304, 0.005775], [8.21318, 10.26702, 2.055658], [10.265658, 8.214541, 2.055658], [10.280061, 10.281423, 0.005775], [8.212265, 8.213627, 4.109052], [8.21215, 10.266355, 6.162975], [10.264993, 8.213512, 6.162975], [10.265658, 10.26702, 4.108137], [8.212265, 8.213627, 8.216899], [8.21318, 10.26702, 10.270292], [10.265658, 8.214541, 10.270292], [10.265658, 10.26702, 8.217813]]}, "relaxed_by_dft_angstrom": {"symbols": ["Tc", "Ag", "Ag", "Ag", "Ag", "Ag", "Ag", "Ag", "Ag", "Ag", "Ag", "Ag", "Ag", "Ag", "Ag", "Ag", "Ag", "Ag", "Ag", "Ag", "Ag", "Ag", "Ag", "Ag", "Ag", "Ag", "Ag", "Ag", "Ag", "Ag", "Ag", "Ag", "Ag", "Ag", "Ag", "Ag", "Ag", "Ag", "Ag", "Ag", "Ag", "Ag", "Ag", "Ag", "Ag", "Ag", "Ag", "Ag", "Ag", "Ag", "Ag", "Ag", "Ag", "Ag", "Ag", "Ag", "Ag", "Ag", "Ag", "Ag", "Ag", "Ag", "Ag", "Ag", "Ag", "Ag", "Ag", "Ag", "Ag", "Ag", "Ag", "Ag", "Ag", "Ag", "Ag", "Ag", "Ag", "Ag", "Ag", "Ag", "Ag", "Ag", "Ag", "Ag", "Ag", "Ag", "Ag", "Ag", "Ag", "Ag", "Ag", "Ag", "Ag", "Ag", "Ag", "Ag", "Ag", "Ag", "Ag", "Ag", "Ag", "Ag", "Ag", "Ag", "Ag", "Ag", "Ag", "Ag"], "cell": [[12.3144, 0.0, 0.0], [0.0, 12.3144, 0.0], [0.0, 0.0, 12.3144]], "positions": [[0.001142, 0.002503, 0.005775], [0.001142, 2.050267, 2.053539], [2.048906, 0.002503, 2.053539], [2.048906, 2.050267, 0.005775], [0.001142, 0.002503, 4.1162], [0.001142, 2.055994, 6.162975], [2.054633, 0.002503, 6.162975], [2.052972, 2.054333, 4.111042], [0.001142, 0.002503, 8.20975], [0.001142, 2.050267, 10.272411], [2.048906, 0.002503, 10.272411], [2.052972, 2.054333, 8.214908], [0.001142, 4.112928, 0.005775], [0.001142, 6.159703, 2.059266], [2.052972, 4.10777, 2.057605], [2.054633, 6.159703, 0.005775], [0.001142, 4.106086, 4.109358], [0.001142, 6.159703, 6.162975], [2.053611, 4.107489, 6.162975], [2.053611, 6.159703, 4.110761], [0.001142, 4.106086, 8.216592], [0.001142, 6.159703, 10.266684], [2.052972, 4.10777, 10.268345], [2.053611, 6.159703, 8.215189], [0.001142, 8.206478, 0.005775], [0.001142, 10.269139, 2.053539], [2.052972, 8.211636, 2.057605], [2.048906, 10.269139, 0.005775], [0.001142, 8.21332, 4.109358], [0.001142, 10.263412, 6.162975], [2.053611, 8.211917, 6.162975], [2.052972, 10.265073, 4.111042], [0.001142, 8.21332, 8.216592], [0.001142, 10.269139, 10.272411], [2.052972, 8.211636, 10.268345], [2.052972, 10.265073, 8.214908], [4.111566, 0.002503, 0.005775], [4.106409, 2.054333, 2.057605], [6.158342, 0.002503, 2.059266], [6.158342, 2.055994, 0.005775], [4.104725, 0.002503, 4.109358], [4.106128, 2.054973, 6.162975], [6.158342, 0.002503, 6.162975], [6.158342, 2.054973, 4.110761], [4.104725, 0.002503, 8.216592], [4.106409, 2.054333, 10.268345], [6.158342, 0.002503, 10.266684], [6.158342, 2.054973, 8.215189], [4.104725, 4.106086, 0.005775], [4.106128, 6.159703, 2.058245], [6.158342, 4.107489, 2.058245], [6.158342, 6.159703, 0.005775], [4.105636, 4.106997, 4.110269], [4.105931, 6.159703, 6.162975], [6.158342, 4.107292, 6.162975], [6.158342, 6.159703, 4.110564], [4.105636, 4.106997, 8.215681], [4.106128, 6.159703, 10.267705], [6.158342, 4.107489, 10.267705], [6.158342, 6.159703, 8.215386], [4.104725, 8.21332, 0.005775], [4.106409, 10.265073, 2.057605], [6.158342, 8.211917, 2.058245], [6.158342, 10.263412, 0.005775], [4.105636, 8.212409, 4.110269], [4.106128, 10.264433, 6.162975], [6.158342, 8.212114, 6.162975], [6.158342, 10.264433, 4.110761], [4.105636, 8.212409, 8.215681], [4.106409, 10.265073, 10.268345], [6.158342, 8.211917, 10.267705], [6.158342, 10.264433, 8.215189], [8.205117, 0.002503, 0.005775], [8.210275, 2.054333, 2.057605], [10.267778, 0.002503, 2.053539], [10.267778, 2.050267, 0.005775], [8.211959, 0.002503, 4.109358], [8.210556, 2.054973, 6.162975], [10.26205, 0.002503, 6.162975], [10.263711, 2.054333, 4.111042], [8.211959, 0.002503, 8.216592], [8.210275, 2.054333, 10.268345], [10.267778, 0.002503, 10.272411], [10.263711, 2.054333, 8.214908], [8.211959, 4.106086, 0.005775], [8.210556, 6.159703, 2.058245], [10.263711, 4.10777, 2.057605], [10.26205, 6.159703, 0.005775], [8.211047, 4.106997, 4.110269], [8.210752, 6.159703, 6.162975], [10.263072, 4.107489, 6.162975], [10.263072, 6.159703, 4.110761], [8.211047, 4.106997, 8.215681], [8.210556, 6.159703, 10.267705], [10.263711, 4.10777, 10.268345], [10.263072, 6.159703, 8.215189], [8.211959, 8.21332, 0.005775], [8.210275, 10.265073, 2.057605], [10.263711, 8.211636, 2.057605], [10.267778, 10.269139, 0.005775], [8.211047, 8.212409, 4.110269], [8.210556, 10.264433, 6.162975], [10.263072, 8.211917, 6.162975], [10.263711, 10.265073, 4.111042], [8.211047, 8.212409, 8.215681], [8.210275, 10.265073, 10.268345], [10.263711, 8.211636, 10.268345], [10.263711, 10.265073, 8.214908]]}}, {"cell": "close-packed stack, pure, with no fault", "dft_version": "0.2.0", "k_mesh": [15, 15, 5], "energy_eV": -182494.56517566176, "stress_GPa": [[0.1023, 0.0, 0.0], [0.0, 0.1023, 0.0], [0.0, 0.0, -0.0302]], "total_site_moment_bohr_magnetons": 0.0, "start_made_by": "the ideal lattice", "start_angstrom": {"symbols": ["Ag", "Ag", "Ag", "Ag", "Ag", "Ag", "Ag", "Ag", "Ag", "Ag", "Ag", "Ag", "Ag", "Ag", "Ag", "Ag", "Ag", "Ag", "Ag", "Ag", "Ag", "Ag", "Ag", "Ag"], "cell": [[5.805347, -0.0, 0.0], [2.902673, 5.027578, 0.0], [0.0, 0.0, 14.220137]], "positions": [[0.0, 0.0, 0.0], [1.451337, 2.513789, 0.0], [2.902673, -0.0, 0.0], [4.35401, 2.513789, 0.0], [1.451337, 0.83793, 2.370023], [2.902673, 3.351718, 2.370023], [4.35401, 0.83793, 2.370023], [5.805347, 3.351718, 2.370023], [2.902673, 1.675859, 4.740046], [4.35401, 4.189648, 4.740046], [5.805347, 1.675859, 4.740046], [7.256683, 4.189648, 4.740046], [4.35401, 2.513789, 7.110069], [2.902673, 0.0, 7.110069], [1.451337, 2.513789, 7.110069], [-0.0, 0.0, 7.110069], [5.805347, 3.351718, 9.480091], [4.35401, 0.83793, 9.480091], [2.902673, 3.351718, 9.480091], [1.451337, 0.83793, 9.480091], [7.256683, 4.189648, 11.850114], [5.805347, 1.675859, 11.850114], [4.35401, 4.189648, 11.850114], [2.902673, 1.675859, 11.850114]]}, "relaxed_by_dft_angstrom": {"symbols": ["Ag", "Ag", "Ag", "Ag", "Ag", "Ag", "Ag", "Ag", "Ag", "Ag", "Ag", "Ag", "Ag", "Ag", "Ag", "Ag", "Ag", "Ag", "Ag", "Ag", "Ag", "Ag", "Ag", "Ag"], "cell": [[5.805347, 0.0, 0.0], [2.902673, 5.027578, 0.0], [0.0, 0.0, 14.220137]], "positions": [[-0.0, -0.0, 0.0], [1.451336, 2.513789, 0.0], [2.902674, -0.0, 0.0], [4.35401, 2.513789, 0.0], [1.451337, 0.837929, 2.370023], [2.902673, 3.351718, 2.370023], [4.35401, 0.837929, 2.370023], [5.805347, 3.351718, 2.370023], [2.902673, 1.675859, 4.740046], [4.35401, 4.189648, 4.740046], [5.805347, 1.675859, 4.740046], [7.256683, 4.189648, 4.740046], [4.35401, 2.513789, 7.110069], [2.902674, -0.0, 7.110069], [1.451336, 2.513789, 7.110069], [-0.0, -0.0, 7.110069], [5.805347, 3.351718, 9.480091], [4.35401, 0.837929, 9.480091], [2.902673, 3.351718, 9.480091], [1.451337, 0.837929, 9.480091], [7.256683, 4.189648, 11.850114], [5.805347, 1.675859, 11.850114], [4.35401, 4.189648, 11.850114], [2.902673, 1.675859, 11.850114]]}}, {"cell": "close-packed stack, pure, with a fault", "dft_version": "0.2.0", "k_mesh": [15, 15, 5], "energy_eV": -182494.53199913597, "stress_GPa": [[0.1084, -0.0008, 0.0215], [-0.0008, 0.1075, -0.0124], [0.0215, -0.0124, -0.2204]], "total_site_moment_bohr_magnetons": 0.0, "start_made_by": "the ideal lattice", "start_angstrom": {"symbols": ["Ag", "Ag", "Ag", "Ag", "Ag", "Ag", "Ag", "Ag", "Ag", "Ag", "Ag", "Ag", "Ag", "Ag", "Ag", "Ag", "Ag", "Ag", "Ag", "Ag", "Ag", "Ag", "Ag", "Ag"], "cell": [[5.805347, -0.0, 0.0], [2.902673, 5.027578, 0.0], [-1.451337, 0.83793, 14.220137]], "positions": [[0.0, 0.0, 0.0], [1.451337, 2.513789, 0.0], [2.902673, -0.0, 0.0], [4.35401, 2.513789, 0.0], [1.451337, 0.83793, 2.370023], [2.902673, 3.351718, 2.370023], [4.35401, 0.83793, 2.370023], [5.805347, 3.351718, 2.370023], [2.902673, 1.675859, 4.740046], [4.35401, 4.189648, 4.740046], [5.805347, 1.675859, 4.740046], [7.256683, 4.189648, 4.740046], [4.35401, 2.513789, 7.110069], [5.805347, 5.027578, 7.110069], [1.451337, 2.513789, 7.110069], [2.902673, 5.027578, 7.110069], [5.805347, 3.351718, 9.480091], [4.35401, 0.83793, 9.480091], [2.902673, 3.351718, 9.480091], [1.451337, 0.83793, 9.480091], [1.451337, 4.189648, 11.850114], [0.0, 1.675859, 11.850114], [4.35401, 4.189648, 11.850114], [2.902673, 1.675859, 11.850114]]}, "relaxed_by_dft_angstrom": {"symbols": ["Ag", "Ag", "Ag", "Ag", "Ag", "Ag", "Ag", "Ag", "Ag", "Ag", "Ag", "Ag", "Ag", "Ag", "Ag", "Ag", "Ag", "Ag", "Ag", "Ag", "Ag", "Ag", "Ag", "Ag"], "cell": [[5.805347, 0.0, 0.0], [2.902673, 5.027578, 0.0], [-1.451337, 0.83793, 14.220137]], "positions": [[-0.00011, 6.3e-05, 0.003446], [1.451227, 2.513852, 0.003446], [2.902564, 6.3e-05, 0.003446], [4.3539, 2.513852, 0.003446], [1.451288, 0.837958, 2.375123], [2.902624, 3.351747, 2.375123], [4.353961, 0.837958, 2.375123], [5.805298, 3.351747, 2.375123], [2.902654, 1.67587, 4.741737], [4.353991, 4.189659, 4.741737], [5.805328, 1.67587, 4.741737], [7.256664, 4.189659, 4.741737], [4.354029, 2.513778, 7.108378], [5.805366, 5.027567, 7.108378], [1.451356, 2.513778, 7.108378], [2.902692, 5.027567, 7.108378], [5.805396, 3.35169, 9.474992], [4.354059, 0.837901, 9.474992], [2.902722, 3.35169, 9.474992], [1.451386, 0.837901, 9.474992], [1.451446, 4.189585, 11.846668], [0.00011, 1.675796, 11.846668], [4.35412, 4.189585, 11.846668], [2.902783, 1.675796, 11.846668]]}}, {"cell": "close-packed stack, one Tc, with no fault", "dft_version": "0.2.0", "k_mesh": [11, 11, 4], "energy_eV": -180297.80220351298, "stress_GPa": [[-0.0991, -0.0, -0.0], [-0.0, -0.0991, -0.0], [-0.0, -0.0, -0.0388]], "total_site_moment_bohr_magnetons": 2.74, "start_made_by": "the ideal lattice", "start_angstrom": {"symbols": ["Tc", "Ag", "Ag", "Ag", "Ag", "Ag", "Ag", "Ag", "Ag", "Ag", "Ag", "Ag", "Ag", "Ag", "Ag", "Ag", "Ag", "Ag", "Ag", "Ag", "Ag", "Ag", "Ag", "Ag"], "cell": [[5.802518, 0.0, -0.0], [2.901259, 5.025128, -0.0], [0.0, -0.0, 14.213209]], "positions": [[0.0, 0.0, 0.0], [1.45063, 2.512564, -0.0], [2.901259, 0.0, -0.0], [4.351889, 2.512564, -0.0], [1.45063, 0.837521, 2.368868], [2.901259, 3.350085, 2.368868], [4.351889, 0.837521, 2.368868], [5.802518, 3.350085, 2.368868], [2.901259, 1.675043, 4.737736], [4.351889, 4.187607, 4.737736], [5.802518, 1.675043, 4.737736], [7.253148, 4.187607, 4.737736], [4.351889, 2.512564, 7.106604], [2.901259, -0.0, 7.106604], [1.45063, 2.512564, 7.106604], [-0.0, -0.0, 7.106604], [5.802518, 3.350085, 9.475473], [4.351889, 0.837521, 9.475473], [2.901259, 3.350085, 9.475473], [1.45063, 0.837521, 9.475473], [7.253148, 4.187607, 11.844341], [5.802518, 1.675043, 11.844341], [4.351889, 4.187607, 11.844341], [2.901259, 1.675043, 11.844341]]}, "relaxed_by_dft_angstrom": {"symbols": ["Tc", "Ag", "Ag", "Ag", "Ag", "Ag", "Ag", "Ag", "Ag", "Ag", "Ag", "Ag", "Ag", "Ag", "Ag", "Ag", "Ag", "Ag", "Ag", "Ag", "Ag", "Ag", "Ag", "Ag"], "cell": [[5.802518, 0.0, 0.0], [2.901259, 5.025128, 0.0], [0.0, 0.0, 14.213209]], "positions": [[0.0, 0.0, -0.0], [1.45063, 2.512564, -0.0], [2.901259, 0.0, -0.0], [4.351889, 2.512564, -0.0], [1.445659, 0.834652, 2.36067], [2.901259, 3.355825, 2.36067], [4.356859, 0.834652, 2.36067], [5.802518, 3.350085, 2.373552], [2.901259, 1.675043, 4.731034], [4.352752, 4.187108, 4.737607], [5.802518, 1.67604, 4.737607], [7.252284, 4.187108, 4.737607], [4.351889, 2.512564, 7.106604], [2.901259, 0.0, 7.106604], [1.45063, 2.512564, 7.106604], [0.0, 0.0, 7.106604], [5.802518, 3.350085, 9.482175], [4.351025, 0.83802, 9.475601], [2.901259, 3.349088, 9.475601], [1.451493, 0.83802, 9.475601], [7.258118, 4.190476, 11.852539], [5.802518, 1.669303, 11.852539], [4.346918, 4.190476, 11.852539], [2.901259, 1.675043, 11.839657]]}}, {"cell": "close-packed stack, one Tc in layer 1 from a fault", "dft_version": "0.2.0", "k_mesh": [11, 11, 4], "energy_eV": -180297.74659692918, "stress_GPa": [[-0.1018, 0.0157, -0.0338], [0.0157, -0.0836, 0.0195], [-0.0338, 0.0195, -0.3423]], "total_site_moment_bohr_magnetons": 2.91, "start_made_by": "the ideal lattice", "start_angstrom": {"symbols": ["Tc", "Ag", "Ag", "Ag", "Ag", "Ag", "Ag", "Ag", "Ag", "Ag", "Ag", "Ag", "Ag", "Ag", "Ag", "Ag", "Ag", "Ag", "Ag", "Ag", "Ag", "Ag", "Ag", "Ag"], "cell": [[5.802518, 0.0, -0.0], [2.901259, 5.025128, -0.0], [-1.45063, 0.837521, 14.213209]], "positions": [[0.0, 0.0, 0.0], [1.45063, 2.512564, -0.0], [2.901259, 0.0, -0.0], [4.351889, 2.512564, -0.0], [1.45063, 0.837521, 2.368868], [2.901259, 3.350085, 2.368868], [4.351889, 0.837521, 2.368868], [5.802518, 3.350085, 2.368868], [2.901259, 1.675043, 4.737736], [4.351889, 4.187607, 4.737736], [5.802518, 1.675043, 4.737736], [7.253148, 4.187607, 4.737736], [4.351889, 2.512564, 7.106604], [5.802518, 5.025128, 7.106604], [1.45063, 2.512564, 7.106604], [2.901259, 5.025128, 7.106604], [5.802518, 3.350085, 9.475473], [4.351889, 0.837521, 9.475473], [2.901259, 3.350085, 9.475473], [1.45063, 0.837521, 9.475473], [1.45063, 4.187607, 11.844341], [0.0, 1.675043, 11.844341], [4.351889, 4.187607, 11.844341], [2.901259, 1.675043, 11.844341]]}, "relaxed_by_dft_angstrom": {"symbols": ["Tc", "Ag", "Ag", "Ag", "Ag", "Ag", "Ag", "Ag", "Ag", "Ag", "Ag", "Ag", "Ag", "Ag", "Ag", "Ag", "Ag", "Ag", "Ag", "Ag", "Ag", "Ag", "Ag", "Ag"], "cell": [[5.802518, 0.0, 0.0], [2.901259, 5.025128, 0.0], [-1.45063, 0.837521, 14.213209]], "positions": [[-0.000653, 0.000377, 0.002423], [1.45294, 2.511231, 0.001598], [2.90044, 0.002715, 0.00447], [4.349128, 2.511916, 0.00447], [1.447114, 0.83475, 2.37574], [2.901901, 3.354516, 2.37574], [4.357311, 0.834391, 2.375545], [5.802524, 3.350082, 2.370882], [2.901497, 1.674906, 4.740164], [4.355161, 4.185718, 4.745867], [5.803118, 1.678164, 4.739595], [7.250745, 4.185527, 4.739595], [4.352491, 2.511173, 7.106984], [5.804024, 5.025302, 7.106984], [1.450189, 2.512818, 7.102382], [2.899841, 5.025947, 7.103034], [5.803036, 3.349786, 9.469148], [4.351969, 0.837475, 9.470874], [2.90025, 3.349767, 9.467293], [1.450401, 0.838554, 9.467293], [1.450433, 4.193656, 11.838927], [-0.005338, 1.672188, 11.838927], [4.352396, 4.187314, 11.844004], [2.90434, 1.673264, 11.840149]]}}, {"cell": "close-packed stack, one Tc in layer 2 from a fault", "dft_version": "0.2.0", "k_mesh": [11, 11, 4], "energy_eV": -180297.78085913724, "stress_GPa": [[-0.1808, 0.032, -0.0345], [0.032, -0.1439, 0.0199], [-0.0345, 0.0199, -0.1183]], "total_site_moment_bohr_magnetons": 2.85, "start_made_by": "the ideal lattice", "start_angstrom": {"symbols": ["Ag", "Ag", "Ag", "Ag", "Tc", "Ag", "Ag", "Ag", "Ag", "Ag", "Ag", "Ag", "Ag", "Ag", "Ag", "Ag", "Ag", "Ag", "Ag", "Ag", "Ag", "Ag", "Ag", "Ag"], "cell": [[5.802518, 0.0, -0.0], [2.901259, 5.025128, -0.0], [-1.45063, 0.837521, 14.213209]], "positions": [[0.0, 0.0, 0.0], [1.45063, 2.512564, -0.0], [2.901259, 0.0, -0.0], [4.351889, 2.512564, -0.0], [1.45063, 0.837521, 2.368868], [2.901259, 3.350085, 2.368868], [4.351889, 0.837521, 2.368868], [5.802518, 3.350085, 2.368868], [2.901259, 1.675043, 4.737736], [4.351889, 4.187607, 4.737736], [5.802518, 1.675043, 4.737736], [7.253148, 4.187607, 4.737736], [4.351889, 2.512564, 7.106604], [5.802518, 5.025128, 7.106604], [1.45063, 2.512564, 7.106604], [2.901259, 5.025128, 7.106604], [5.802518, 3.350085, 9.475473], [4.351889, 0.837521, 9.475473], [2.901259, 3.350085, 9.475473], [1.45063, 0.837521, 9.475473], [1.45063, 4.187607, 11.844341], [0.0, 1.675043, 11.844341], [4.351889, 4.187607, 11.844341], [2.901259, 1.675043, 11.844341]]}, "relaxed_by_dft_angstrom": {"symbols": ["Ag", "Ag", "Ag", "Ag", "Tc", "Ag", "Ag", "Ag", "Ag", "Ag", "Ag", "Ag", "Ag", "Ag", "Ag", "Ag", "Ag", "Ag", "Ag", "Ag", "Ag", "Ag", "Ag", "Ag"], "cell": [[5.802518, 0.0, 0.0], [2.901259, 5.025128, 0.0], [-1.45063, 0.837521, 14.213209]], "positions": [[0.000472, 0.004866, 0.009993], [1.446651, 2.509723, 0.009993], [2.891422, 0.00568, 0.011293], [4.35037, 2.513441, -0.000202], [1.450021, 0.837873, 2.37452], [2.900726, 3.350393, 2.37399], [4.351384, 0.837487, 2.374099], [5.802296, 3.350539, 2.374099], [2.901053, 1.670118, 4.732785], [4.35605, 4.190247, 4.732785], [5.81163, 1.669782, 4.731153], [7.253977, 4.187128, 4.743762], [4.353238, 2.511785, 7.098257], [5.80515, 5.023608, 7.111479], [1.453093, 2.513587, 7.101986], [2.901604, 5.022483, 7.101986], [5.802928, 3.346804, 9.469488], [4.354935, 0.838807, 9.469488], [2.900985, 3.350243, 9.473835], [1.448154, 0.838951, 9.467741], [1.447234, 4.189567, 11.841893], [-0.000545, 1.675357, 11.845133], [4.352856, 4.190114, 11.841265], [2.899571, 1.672951, 11.841265]]}}, {"cell": "close-packed stack, one Tc in layer 3 from a fault", "dft_version": "0.2.0", "k_mesh": [11, 11, 4], "energy_eV": -180297.7850435028, "stress_GPa": [[-0.1873, 0.0287, -0.0386], [0.0287, -0.1542, 0.0223], [-0.0386, 0.0223, -0.0829]], "total_site_moment_bohr_magnetons": 2.83, "start_made_by": "the ideal lattice", "start_angstrom": {"symbols": ["Ag", "Ag", "Ag", "Ag", "Ag", "Ag", "Ag", "Ag", "Tc", "Ag", "Ag", "Ag", "Ag", "Ag", "Ag", "Ag", "Ag", "Ag", "Ag", "Ag", "Ag", "Ag", "Ag", "Ag"], "cell": [[5.802518, 0.0, -0.0], [2.901259, 5.025128, -0.0], [-1.45063, 0.837521, 14.213209]], "positions": [[0.0, 0.0, 0.0], [1.45063, 2.512564, -0.0], [2.901259, 0.0, -0.0], [4.351889, 2.512564, -0.0], [1.45063, 0.837521, 2.368868], [2.901259, 3.350085, 2.368868], [4.351889, 0.837521, 2.368868], [5.802518, 3.350085, 2.368868], [2.901259, 1.675043, 4.737736], [4.351889, 4.187607, 4.737736], [5.802518, 1.675043, 4.737736], [7.253148, 4.187607, 4.737736], [4.351889, 2.512564, 7.106604], [5.802518, 5.025128, 7.106604], [1.45063, 2.512564, 7.106604], [2.901259, 5.025128, 7.106604], [5.802518, 3.350085, 9.475473], [4.351889, 0.837521, 9.475473], [2.901259, 3.350085, 9.475473], [1.45063, 0.837521, 9.475473], [1.45063, 4.187607, 11.844341], [0.0, 1.675043, 11.844341], [4.351889, 4.187607, 11.844341], [2.901259, 1.675043, 11.844341]]}, "relaxed_by_dft_angstrom": {"symbols": ["Ag", "Ag", "Ag", "Ag", "Ag", "Ag", "Ag", "Ag", "Tc", "Ag", "Ag", "Ag", "Ag", "Ag", "Ag", "Ag", "Ag", "Ag", "Ag", "Ag", "Ag", "Ag", "Ag", "Ag"], "cell": [[5.802518, 0.0, 0.0], [2.901259, 5.025128, 0.0], [-1.45063, 0.837521, 14.213209]], "positions": [[-0.002099, 0.001212, 0.0106], [1.447474, 2.514386, -0.000533], [2.899133, -0.000564, 0.005599], [4.351315, 2.514688, 0.005599], [1.45058, 0.842385, 2.38149], [2.897022, 3.347697, 2.38149], [4.342334, 0.843038, 2.382385], [5.801188, 3.350853, 2.370457], [2.901233, 1.675058, 4.738812], [4.351687, 4.187723, 4.739872], [5.802339, 1.674938, 4.739504], [7.253148, 4.187814, 4.739504], [4.351928, 2.507271, 7.097474], [5.807122, 5.027741, 7.097474], [1.460325, 2.506966, 7.09538], [2.902251, 5.024555, 7.109307], [5.804508, 3.348936, 9.462705], [4.354718, 0.835888, 9.477494], [2.903354, 3.3505, 9.46688], [1.451318, 0.8355, 9.46688], [1.451082, 4.185111, 11.842058], [0.002387, 1.675899, 11.842058], [4.351482, 4.187841, 11.83826], [2.899426, 1.676101, 11.84134]]}}], "run_times": ["r²SCAN equation of state in the DFT code (1 atoms): 14 s on 16 vCPUs (Intel Xeon).", "vibrations with the learned potential PET-OMat (108 atoms): 63 s on 16 vCPUs (Intel Xeon).", "search for sites, and vibrations, with the learned potential PET-OMat (108 atoms): 133 s on 16 vCPUs (AMD EPYC).", "r²SCAN relaxation, 3 runs (24 to 108 atoms): 33 to 190 s each on 16 vCPUs (AMD EPYC, Intel Xeon).", "r²SCAN relaxation, 5 runs (24 to 108 atoms): 87 to 445 s each on 60 vCPUs (AMD EPYC).", "search for states of lower symmetry with the learned potential PET-OMat (24 atoms): 13 s on 16 vCPUs (AMD EPYC)."]}